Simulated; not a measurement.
{"formula": "Sr2Pt2Al", "space_group": "Immm", "property": "electric field gradients and quadrupole couplings", "method": {"name": "r²SCAN", "program": "dft", "known_error": "These runs use's own PAW data, which differ from the ground state's."}, "notes": ["The gradients are for atoms at rest. Vzz is the tensor's principal value of largest size. A coupling is the size of eQVzz/h, for the isotope's tabulated quadrupole moment Q (Stone, IAEA, INDC(NDS)-0833, 2021).", "Spin–orbit coupling is left out, which can move the gradients at and beside Pt. In our tests it moved some heavy elements' by next to nothing, and Bi's in Bi₂Se₃ by over half.", "We haven't compared a gradient at Pt with measurement, so the known error doesn't cover it."], "caution": "Some of these results are doubtful; see the notes after them.", "structure": {"cell": {"a": 4.212, "b": 5.85, "c": 9.698}, "sites": [["Sr", "4i", 0, 0, 0.3072], ["Pt", "4g", 0, 0.2444, 0], ["Al", "2b", 0, 0.5, 0.5]], "relaxed_in": "r²SCAN", "starting_structure": "a calculated one from the Alexandria database"}, "values": {"sites": {"Sr": {"Vzz_1e21_V_per_m2": -6.68, "asymmetry": 0.39, "isotope": "87Sr", "quadrupole_coupling_size_MHz": 49.2, "highest_NQR_line_MHz": 8.1}, "Pt": {"Vzz_1e21_V_per_m2": -28.9, "asymmetry": 0.64, "Vzz_axis": "along b"}, "Al": {"Vzz_1e21_V_per_m2": 3.37, "asymmetry": 0.4, "isotope": "27Al", "quadrupole_coupling_size_MHz": 11.9, "highest_NQR_line_MHz": 3.48}}}, "ground_state": {"method": "r²SCAN", "program": "dft", "energy_above_hull_meV_per_atom": 28, "magnetic_order": "none"}, "notes_on_the_results": {"notes": ["By Löwdin's projections in the DFT code, Pt's d orbitals hold 9.10 electrons, and dxy + dx²−y² − (dxz + dyz)/2 − dz² is +0.07, with z along the axis of Vzz. These counts move charge from anions to cations, so they compare only between sites with like neighbours, and to about 0.03 electron. A positive imbalance makes Vzz more positive, but uneven p orbitals, which aren't counted, often outweigh it.", "The gradient at Pt is what is left of large parts that cancel.", "At Sr and Al, a coarser mesh of k-points may change the gradient by up to a quarter, or by 0.04 × 10²¹ V/m² where it is small.", "The remaining notes are on the crystal's structure and ground state.", "The crystal lies 28 meV per atom above another structure of this formula, one built by analogy with a form of Sr₂Pt₂In, in space group C2/c."]}, "run_times": {"this_property": ["r²SCAN single point with electric field gradients (5 atoms, 3,645 k-points): 61 s on 4 vCPUs (Intel Xeon).", "r²SCAN single point with electric field gradients on a coarser k-mesh as a check (5 atoms, 1,944 k-points): 42 s on 4 vCPUs (Intel Xeon).", "r²SCAN single point (5 atoms, 800 k-points): 19 s on 4 vCPUs (AMD EPYC).", "Together these used 8.1 vCPU-minutes."]}}